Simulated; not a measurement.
{"material": "amorphous Si₆₄La₂₂Mg₈K₆ oxide", "nominal_atomic_percent": {"K": 2.21, "La": 8.09, "Mg": 2.94, "O": 63.24, "Si": 23.53}, "how_its_cells_were_made": "The learned potential PET-MAD-S 1.6 cooled 6 melts of about 98 atoms (starting temperature 3600 to 4400 K) at 79 to 97 K/ps, with its pressure corrected to DFT's, to 45% of their starting temperature, and then to 300 K in a few ps. VASP, in r²SCAN+rVV10 without spin, then relaxed each glass's atoms and volume at 0 K. Springs kept the hot anions from pairing. So fast a quench leaves more disorder than a real glass has, and the composition may really crystallise or unmix.", "cell": "Number 2 of 6. One cell's values scatter about the glass's.", "atoms_in_the_cell": {"K": 2, "La": 8, "Mg": 3, "O": 64, "Si": 24}, "structure": {"method": "A learned potential's quench, last relaxed in r²SCAN+rVV10 by our DFT code.", "cubic_cell_side_angstrom": 11.33, "positions_angstrom": {"K": [[6.75, 6.41, 4.67], [10.85, 0.38, 3.01]], "La": [[2.49, 1.21, 8.55], [1.72, 3.41, 5.15], [4.14, 4.69, 7.57], [8.5, 9.82, 5.84], [5.79, 7.9, 8.65], [3.37, 2.97, 0.97], [0.01, 7.44, 5.19], [0.36, 6.53, 1.05]], "Mg": [[2.36, 10.36, 5.95], [8.14, 2.61, 4.42], [9.64, 4.98, 9.79]], "O": [[7.91, 8.62, 3.9], [9.78, 0.41, 7.76], [9.44, 5.29, 7.67], [10.29, 2.89, 6.75], [1.04, 0.08, 6.96], [8.69, 7.72, 8.69], [3.6, 3.09, 3.49], [7.75, 4.96, 10.05], [7.32, 1.12, 9.91], [5.58, 1.06, 7.94], [6.41, 9.39, 1.58], [7.91, 4.6, 1.85], [6.93, 6.43, 7.33], [10.58, 9.41, 6.95], [2.59, 3.56, 10.24], [5.21, 5.71, 9.51], [6.13, 2.29, 4.0], [2.8, 2.93, 7.11], [10.3, 9.44, 4.23], [4.59, 0.38, 3.03], [6.41, 6.67, 1.45], [5.86, 3.24, 9.19], [2.01, 8.4, 6.11], [10.4, 4.23, 1.64], [9.9, 9.2, 10.63], [7.5, 0.39, 0.94], [2.27, 7.35, 11.31], [3.11, 9.81, 0.5], [5.55, 4.65, 2.89], [2.95, 9.74, 3.75], [8.67, 1.09, 5.55], [6.45, 9.89, 7.38], [4.15, 7.18, 7.27], [0.54, 2.68, 3.28], [2.21, 0.41, 2.1], [1.55, 7.52, 3.24], [5.63, 0.13, 5.48], [2.45, 5.72, 6.0], [11.1, 5.04, 5.53], [0.1, 4.62, 10.37], [0.27, 10.56, 9.22], [7.14, 11.22, 3.42], [8.5, 4.25, 5.34], [9.75, 0.44, 10.83], [2.86, 0.89, 10.98], [4.94, 8.13, 11.11], [8.71, 2.7, 0.18], [2.49, 0.68, 4.76], [5.08, 4.24, 5.48], [3.83, 10.62, 7.27], [3.92, 7.47, 4.62], [9.07, 7.37, 6.1], [3.9, 7.89, 2.06], [0.56, 2.16, 9.29], [7.94, 2.36, 7.74], [9.02, 9.87, 1.97], [0.61, 10.65, 0.42], [5.7, 4.28, 0.33], [10.08, 7.4, 2.62], [9.79, 6.65, 10.86], [7.47, 8.15, 10.85], [1.66, 4.62, 1.83], [8.94, 2.29, 2.75], [0.84, 2.57, 0.59]], "Si": [[9.21, 1.68, 6.94], [8.51, 6.66, 7.41], [11.1, 10.73, 7.66], [0.51, 3.49, 1.93], [5.01, 3.59, 4.05], [6.23, 4.62, 10.07], [6.41, 5.06, 1.6], [3.03, 8.11, 3.41], [2.18, 11.11, 0.58], [5.35, 11.03, 7.03], [10.78, 10.56, 10.61], [6.71, 1.94, 8.68], [8.36, 1.16, 11.14], [5.85, 0.67, 3.99], [3.04, 0.02, 3.44], [0.96, 3.28, 10.34], [3.11, 7.21, 6.03], [3.44, 8.23, 0.53], [9.33, 8.71, 3.14], [6.32, 8.08, 0.67], [9.01, 7.9, 10.29], [7.52, 10.5, 2.0], [8.98, 3.4, 1.65], [9.81, 4.4, 6.24]]}}, "density": {"method": "The volume that VASP's r²SCAN+rVV10 gave after the learned potential's quench.", "known_error": "It was 4% from the measured density (root mean square) in 45 oxide glasses and dense films.", "g_per_cm3": 3.38}, "thermal_conductivity": {"method": "Calculated by the harmonic theory of Allen and Feldman, in r²SCAN+rVV10 without spin, by our plane-wave PAW DFT code. That relaxed the cell's atoms again at its volume, to 0.003 eV/Å, and found its force constants by perturbation theory, at 500 eV and Γ. They were interpolated to 4×4×4 wavevectors, with the long-ranged forces of the Born charges. A mode's diffusivity sums its couplings to the others by the heat flux, and we gave that sum's delta function a Gaussian's standard deviation of 1.3 meV, which is four spacings of the lower half of the modes. The modes have Bose–Einstein statistics, and the structure is frozen at every temperature. Anharmonicity, the long free paths of sound waves, any electrons' heat and a film's interfaces are left out.", "known_error": "It usually reads low, and it failed its check on films. For about 55 bulk oxide glasses at room temperature, it gave a median 0.8 of the measured value, and 0.65 to 1.1 for eight in ten. About a quarter of those were measured as diffusivities, which we multiplied by our own heat capacities. For 19 oxide and nitride films the median was 0.8 too, but that range was 0.5 to 1.6, and it predicted the changes between one laboratory's films no better than assuming none. In–Zn and In–Ga–Zn oxides read 0.45 to 0.75, and no oxide of Hf or Zr could be checked. Other temperatures are nearly unchecked, and the cold values can be much lower still, as Si₃N₄'s was at 100 K.", "at_300_k_w_per_m_k": 0.713, "along_x_y_and_z_at_300_k_w_per_m_k": [0.667, 0.727, 0.744], "by_temperature_w_per_m_k": {"100 K": 0.38, "150 K": 0.51, "200 K": 0.601, "250 K": 0.665, "300 K": 0.713, "400 K": 0.778, "500 K": 0.818, "600 K": 0.844}}, "dielectric_response": {"method": "Perturbation theory in r²SCAN+rVV10 by our DFT code, on a shifted 2×2×2 mesh, with the ions' part from the harmonic modes at Γ. One soft mode can dominate that part in a cell.", "known_error": "These weren't themselves checked against measurements. In 356 oxide cells both constants were a median 2% above those of a method in VASP, whose static constant erred by about 25% against measured oxides. That one was 1.6 to 1.8 times too high for five of nine films with much La or Zr, and only 0.4 to 0.6 of the four highest measured constants, those of Nb₂O₅, SrTa₂O₆, LaLuO₃ and a bismuth borate.", "electronic_dielectric_constant": 2.67, "static_dielectric_constant": 8.27, "mean_born_charges_e": {"K": 1.2, "La": 3.84, "Mg": 2.03, "O": -1.81, "Si": 3.2}}, "run_times": ["r²SCAN+rVV10 relaxation, perturbation theory with a field and Allen–Feldman sums in our DFT code (101 atoms): 513 s on 16 vCPUs (Intel Xeon)."]}